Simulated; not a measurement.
{"formula": "Ba2Bi3", "space_group": "Immm", "property": "phonon spectrum", "method": {"name": "harmonic phonons by finite displacements in r²SCAN+rVV10", "program": "The DFT code for the forces and phonopy 4.13 for the interpolation, with our own scripts for the force constants and sums", "known_error": "In our tests on crystals that r²SCAN makes metals without moments, the entropy at 298 K was typically 2% from the measured one and at worst 13% too low (13 crystals), the highest optical frequency at Γ, without any longitudinal shift, typically 4% and at worst 14% (14), and the zone's boundary wasn't tested."}, "notes": ["The force constants are from frozen waves at 12 distinct wavevectors, on a superlattice that is at least 18 Å across. The softest waves were calculated again with more k-points.", "The electrons are smeared by 0.15 eV, which weakens any anomaly that comes from the Fermi surface.", "The sums over the modes are given whether or not the crystal survives to each temperature, and leave out anharmonicity, thermal expansion and the electrons' part.", "The k-points can move a metal's low modes far: in our tests a denser mesh raised one by half in one metal, and made a large imaginary one real in another.", "An instability that the Fermi surface causes between the calculated wavevectors could be missed, as could a weak one to a uniform strain.", "The Debye temperature is that of a Debye spectrum with the same mean frequency, and can lie far from the usual one, which rests on the sound waves.", "The dispersion's lines are in the reciprocal axes of the conventional cell, and run from Γ up to the wave that doubles the primitive cell. A point with * is interpolated, which is least sure for the lowest branches, and can make a real mode imaginary.", "Wavevectors q are in the reciprocal axes of the conventional cell.", "The vibrations are calculated without spin–orbit coupling, which can shift them with such heavy atoms."], "caution": "The crystal's structure or ground state is in some doubt; see the notes after the results.", "structure": {"cell": {"a": 4.79, "b": 7.908, "c": 10.165}, "sites": [["Ba", "4i", 0, 0, 0.2766], ["Bi", "2b", 0, 0.5, 0.5], ["Bi", "4g", 0, 0.2955, 0]], "relaxed_in": "r²SCAN+rVV10", "starting_structure": "a measured one from the Crystallography Open Database"}, "values": {"has_imaginary_modes": false, "highest_frequency_cm-1": 110, "optical_frequencies_at_gamma_cm-1": [39, 53, 54, 67, 70, 72, 73, 77, 80, 90, 107, 110], "frequencies_at_zone_boundary_cm-1": {"q = (1/2, 0, 1/2)": [11, 27, 48, 51, 53, 59, 64, 65, 73, 75, 80, 89, 91, 98, 102], "q = (1/2, 1/2, 0)": [22, 46, 47, 49, 52, 58, 60, 69, 72, 75, 87, 90, 97, 100, 105], "q = (0, 0, 1)": [31, 42, 50, 52, 54, 55, 63, 68, 68, 71, 84, 90, 92, 93, 95], "q = (0, 1/2, 1/2)": [34, 38, 39, 47, 52, 53, 65, 65, 67, 75, 77, 81, 82, 98, 106]}, "dispersion_cm-1": {"(ζ, 0, 0)": {"ζ = 0": [0, 0, 0, 39, 53, 54, 67, 70, 72, 73, 77, 80, 90, 107, 110], "ζ = 1/4*": [23, 24, 30, 36, 44, 45, 54, 59, 75, 79, 85, 86, 91, 101, 103], "ζ = 1/2": [15, 33, 48, 51, 52, 62, 62, 65, 72, 75, 79, 86, 95, 99, 101], "ζ = 3/4*": [20, 38, 49, 51, 54, 57, 63, 64, 66, 72, 80, 80, 93, 98, 99], "ζ = 1": [31, 42, 50, 52, 54, 55, 63, 68, 68, 71, 84, 90, 92, 93, 95]}, "(0, ζ, 0)": {"ζ = 0": [0, 0, 0, 39, 53, 54, 67, 70, 72, 73, 77, 80, 90, 107, 110], "ζ = 1/4*": [16, 19, 23, 41, 54, 54, 66, 67, 72, 73, 77, 82, 87, 104, 106], "ζ = 1/2": [30, 34, 44, 46, 52, 54, 63, 64, 70, 71, 80, 82, 86, 98, 102], "ζ = 3/4*": [35, 42, 45, 46, 52, 62, 64, 66, 68, 72, 77, 89, 89, 95, 96], "ζ = 1": [31, 42, 50, 52, 54, 55, 63, 68, 68, 71, 84, 90, 92, 93, 95]}, "(0, 0, ζ)": {"ζ = 0": [0, 0, 0, 39, 53, 54, 67, 70, 72, 73, 77, 80, 90, 107, 110], "ζ = 1/4*": [11, 15, 24, 43, 53, 54, 63, 65, 75, 76, 79, 80, 90, 105, 110], "ζ = 1/2": [21, 28, 45, 50, 53, 54, 58, 59, 74, 76, 80, 85, 88, 100, 108], "ζ = 3/4*": [28, 38, 52, 52, 54, 55, 59, 62, 71, 72, 85, 86, 89, 96, 102], "ζ = 1": [31, 42, 50, 52, 54, 55, 63, 68, 68, 71, 84, 90, 92, 93, 95]}}, "density_of_states": {"bin_width_cm-1": 10, "percent_of_modes": [0, 2, 5, 7, 13, 16, 14, 13, 11, 12, 7]}, "mean_frequency_cm-1": 65, "mean_frequency_by_element_cm-1": {"Ba": 76, "Bi": 59}, "debye_temperature_of_the_mean_frequency_K": 126, "widest_gap_cm-1": 0, "zero_point_energy_meV_per_atom": 12.2, "vibrational_free_energy_meV_per_atom": {"50 K": 9, "100 K": -3, "200 K": -43, "298 K": -95, "600 K": -300, "1000 K": -631}, "vibrational_entropy_J_per_K_mol_atoms": {"50 K": 14.8, "100 K": 29.4, "200 K": 46.0, "298 K": 55.8, "600 K": 73.2, "1000 K": 85.9}, "isochoric_heat_capacity_J_per_K_mol_atoms": {"50 K": 18.5, "100 K": 23.0, "200 K": 24.4, "298 K": 24.7, "600 K": 24.9, "1000 K": 24.9}, "isochoric_specific_heat_at_298_K_J_per_g_K": 0.137, "mean_on_site_force_constant_N_per_m": {"Ba": 51, "Bi": 48}, "rms_displacement_along_one_axis_at_298_K_Å": {"Ba": 0.133, "Bi": 0.145}, "rms_displacement_along_one_axis_at_0_K_Å": {"Ba": 0.043, "Bi": 0.041}, "rms_displacement_by_axis_at_298_K_Å": {"Ba": {"a": 0.13, "b": 0.155, "c": 0.109}, "Bi": {"a": 0.15, "b": 0.165, "c": 0.114}}}, "ground_state": {"method": "r²SCAN+rVV10", "program": "dft", "energy_above_hull_meV_per_atom": 0, "magnetic_order": "none"}, "notes_on_the_results": {"notes": ["The zone's boundary is listed only where a wave doubles the cell. The softest mode there has 87% of its kinetic energy on Bi and 13% on Ba. Bi moves furthest.", "The spectrum has no gap wider than 6 cm⁻¹.", "The remaining notes are on the crystal's structure and ground state.", "Learned potentials relaxed some other structures of this formula and put them higher, and DFT didn't calculate them, so one may still be lower."]}, "run_times": {"this_property": ["r²SCAN+rVV10 single point, 61 runs: from 15 s (5 atoms, 1,536 k-points) to 98 s (20 atoms, 128 k-points) on 16 vCPUs, summing to 57 min.", "phonopy, phonon spectrum and thermal properties from given force constants (5 atoms): 3 s on 4 vCPUs (AMD EPYC).", "phonopy, phonon density of states from given force constants (5 atoms): 2 s on 4 vCPUs (AMD EPYC).", "phonopy, phonon dispersion from given force constants (5 atoms): 2 s on 4 vCPUs (AMD EPYC).", "Together these used 15 vCPU-hours."]}}